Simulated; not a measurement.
{"formula": "TiPo", "space_group": "P6_3/mmc", "property": "optical response and colour of a metal", "method": {"name": "r²SCAN", "program": "dft", "known_error": "In our tests on 21 metals, its reflectance near 633 nm missed the measured one by 4 percentage points in the median, but by 19 to 28 in copper, TiN and AuAl₂, and in an earlier test by 38 in VN."}, "notes": ["The spectrum is that of independent particles, without local fields or spin–orbit coupling. The free electrons' damping isn't calculated, but taken as 0.1 eV. The transitions between bands are smeared by 0.1 eV, and their lifetimes, which would smooth peaks and dips, are left out.", "A reflectance is a flat surface's at normal incidence, and the colour is that of its mirror reflection in daylight. They and ε are means over polarisations. The film is free-standing and has that mean ε, and the sunlight is AM1.5G. The sphere is far smaller than the wavelength, and a value for a range is a mean over photon energy.", "These are the figures of the magnetic order that is given, and can change much with that order. The plasma energy and colour can be far off if the moments are false. Its magnetic order, with its orbitals, has less symmetry than the structure, and so adds to any difference between polarisations. Domains, or warmth, would average that part out.", "The lowest plasmon is taken as the first energy at which ε₁ rises through zero with an ε₂ under 2, or under 5 if that zero is sharp. The strongest peak of energy loss can lie far higher. Over 8 eV ε₁ often grazes zero, so the plasmon can be many eV wide, and another zero could have counted. Its energy hasn't been tested against measurement.", "The remaining notes are on the crystal's structure and ground state.", "A real form can lie above another if it is made at high pressure or temperature. DFT can also misrank two forms, as r²SCAN puts rutile above anatase, and hcp Co above bcc.", "Nearly all the compounds of Po from which the hull is built are copies of like elements' compounds, so a missing competing phase is likelier than usual.", "A non-collinear magnetic order, of which none was calculated, may be lower.", "r²SCAN can give a metal moments that are too large, or that the real one lacks, and can choose the wrong order."], "caution": "The crystal's structure or ground state is in some doubt; see the notes after the results.", "structure": {"cell": {"a": 4.161, "c": 6.986}, "sites": [["Ti", "2a", 0, 0, 0], ["Po", "2c", "1/3", "2/3", 0.25]], "relaxed_in": "r²SCAN", "starting_structure": "a measured one from the Crystallography Open Database"}, "values": {"unscreened_plasma_energy_of_free_electrons_eV": 1.61, "polarisation_of_plasmon_and_onset": "along c", "lowest_plasmon_eV": 16.45, "interband_onset_eV": null, "reflectance_percent": {"450 nm": 32, "550 nm": 32, "633 nm": 32, "650 nm": 32}, "permittivity_at_633_nm": {"ε1": 7.2, "ε2": 7.6}, "interband_ε2": {"0.5 eV": 23, "0.75 eV": 17, "1 eV": 15, "1.25 eV": 9.5, "1.5 eV": 6.7, "2 eV": 7.3, "3 eV": 7.7, "5 eV": 13}, "colour_CIELAB": {"L*": 63, "a*": 0, "b*": 0, "C*": 0}, "sunlight_absorbed_by_an_opaque_piece_percent": 64, "daylight_through_a_10_nm_film_percent": 47, "width_of_hyperbolic_range_eV": null, "absorption_of_a_small_sphere_in_water_um2_per_um3": {"400 to 700 nm": 11, "700 to 1350 nm": 7.5}, "mean_interband_ε2_from_800_to_2500_nm": 14}, "ground_state": {"method": "r²SCAN", "program": "dft", "energy_above_hull_meV_per_atom": 142, "magnetic_order": "antiferromagnetic"}, "notes_on_the_results": {"notes": ["The free electrons' plasma energy is 1.61 eV (1.5 across c and 1.7 along c). The plasmon is given for light polarised along c, where the crystal conducts best. That polarisation's ε₁ first rises through zero at 0.34 eV, but with an ε₂ of 39 that is too damped to count as a plasmon. The lowest zero that is sharp, or has little loss, is the plasmon at 16.45 eV.", "Up to 8 eV, the mean ε₂ of the transitions between bands has a local peak of 13 at 5.1 eV. For light polarised along c, the ε₂ of the transitions between bands is already over 1 at 0.3 eV, the lowest energy that is looked at, so no onset is given. A clear window, in which it stays under 1 just above the plasmon, is looked for only where the plasmon lies under 5 eV.", "At 633 nm, depending on the polarisation, the reflectance runs from 30 to 33%, a contrast of 3 points.", "Between 0.5 and 5 eV, a small sphere of it in water absorbs with its most prominent peak at 1.33 eV, where its cross-section for each volume is 11 μm² per μm³ and ε is 0.11 + 7.5i for the polarisation that absorbs most. By 5 eV that cross-section has risen further, to 33. The sphere's plasmon needs ε₁ near −3.5 and a small ε₂.", "From 0.3 eV, the lowest energy that is looked at, to 0.68 eV, ε₁ is negative for one polarisation and positive for another, and that is the widest of several such stretches. But to count as hyperbolic it has to be larger in size than ε₂ in both, and no such range is 0.05 eV wide. Within that stretch it comes nearest at 0.34 eV, where ε is −3.2 + 33i across c and 0.41 + 39i along c.", "The order of its spins splits polarisations that the structure makes alike, so its contrast between polarisations and any hyperbolic range may owe something to that order, and aren't given as values.", "The remaining notes are on the crystal's structure and ground state.", "Its volume ends 16% larger and its cell's c ends 6% longer than in the measured structure from which it began, which is beyond the usual error.", "One compound that might be among its lowest competing phases, Ti₁₃Po₂₄ (structure by analogy, space group P-1, with 37 atoms in its primitive cell), went uncalculated, so the energy above the hull may be too low.", "Another structure of this formula, one built by analogy with a form of TiTe, in space group P4/nmm, lies 102 meV per atom below the crystal.", "In its magnetic order, a distortion strains the crystal by up to 1.8% and shifts atoms by up to 0.02 Å, which is averaged out in the structure that is given.", "Spin–orbit coupling takes the ground state's density of states at the Fermi level from 0.69 to 0.49 per eV per atom. So large a change may come from a sharp peak, and is then unreliable."]}, "run_times": {"this_property": ["r²SCAN single point with independent-particle optics (8 atoms, 450 k-points, 78 empty bands, spin-polarised): 46 min on 16 vCPUs (AMD EPYC)."]}}